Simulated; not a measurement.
{"formula": "HfFeGe2", "space_group": "P4/nmm", "property": "magnetic ground state among collinear orders", "method": {"name": "r²SCAN", "program": "dft", "known_error": "On metals of V to Ni other than oxides and halides in our tests, it told rightly whether a magnet has a net moment or is an antiferromagnet in 82 of 96, made strong magnets' net moments 14% too large on average, and gave moments to 13 of 22 that have no magnetic order. Its competing phases and elements may have used any of our builds. Put on one zero, their energies agreed within 0.13 meV per atom in nine of ten, but about one magnetic run in fifty ended in another state."}, "notes": ["The moments are spins alone, and a site's is that within a sphere whose radius is about 0.4 of its atom's shortest bond.", "The values with spin–orbit coupling rest on a further run, with no atom moved and the spins started along c. All the others leave it out.", "r²SCAN puts the magnetic metals Cr, Fe and Co too low in energy beside many of their compounds, so one that has been made can seem unstable, most of all where that element is among its competing phases.", "Plain r²SCAN's moments in the antiferromagnetic metals that we tested were about right where the measured ones are large, but 1 to 2 μB too high where those are about 2 μB or less. Plain r²SCAN also gives moments, small or large, to many metals that have no magnetic order."], "caution": "Some of these results are doubtful; see the notes after them.", "values": {"magnetic_order": "antiferromagnetic", "kind_of_order_is_decided_in_this_method": true, "net_moment_μB_per_formula_unit": 0.0, "site_moments_μB": {"Fe": [2.87, -2.87]}, "with_spin_orbit": {"sizes_of_spin_moments_μB": {"Fe": 2.87}}, "without_it_on_the_same_k_points": {"sizes_of_spin_moments_μB": {"Fe": 2.88}}, "list_of_orders": [{"order": "the ground state's order (spins opposed in none of the Fe–Fe pairs at 2.63 Å and all at 9.43 Å)", "energy_meV_per_magnetic_atom": -4.6}, {"order": "spins opposed in none of the Fe–Fe pairs at 2.63 Å and half at 9.43 Å", "energy_meV_per_magnetic_atom": -0.1}, {"order": "parallel spins", "energy_meV_per_magnetic_atom": 0}, {"order": "spins opposed in 1/4 of the Fe–Fe pairs at 2.63 Å and all at 9.43 Å", "energy_meV_per_magnetic_atom": 86}, {"order": "spins opposed in all of the Fe–Fe pairs at 2.63 Å and all at 9.43 Å", "energy_meV_per_magnetic_atom": 375}]}, "structure": {"origin_choice": 2, "cell": {"a": 3.714, "c": 9.435}, "sites": [["Hf", "2c", 0.25, 0.25, 0.2697], ["Fe", "2a", 0.75, 0.25, 0], ["Ge", "2b", 0.75, 0.25, 0.5], ["Ge", "2c", 0.25, 0.25, 0.8225]], "relaxed_in": "r²SCAN", "starting_structure": "a calculated one from the Alexandria database"}, "ground_state": {"method": "r²SCAN", "program": "dft", "energy_above_hull_meV_per_atom": 4}, "notes_on_the_results": {"notes": ["By their coarse meshes of k-points, the list's energies can be several meV off.", "Spins are parallel out to 8.31 Å, and opposed in all of the Fe–Fe pairs at 9.43 Å and in none at 9.47 Å. The spins form alternating (001) layers, 9.4 Å apart.", "This is the lowest state found from 17 collinear starts. The list's distances and energies, per Fe, are from rougher runs with fewer k-points, on the structure relaxed from parallel spins. With the full k-points, and relaxed only where that promised a gain, this state lies 6.4 meV per Fe below parallel spins. Relaxing this order promised next to no gain, so its structure is the one to which the parallel start relaxed. The list leaves out further states, from +186 up."]}}